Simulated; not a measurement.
{"formula": "BaCuCmTe3", "space_group": "Cmcm", "property": "refractive index and optical absorption", "method": {"name": "r²SCAN+rVV10 by independent particles, moved to HSE06's gap, without excitons, local fields, phonons or spin–orbit coupling", "program": "dft", "known_error": "We have no test on magnets, and in our tests on 54 other crystals with direct gaps over 1.2 eV, it missed the refractive index measured below the gap by 3% on average."}, "notes": ["In a magnet one shift for all transitions is crude, and those within an ion's own shell, which colour many such crystals, are missing. With Cm, spin–orbit coupling could lower the edge by anything from almost nothing to about 1.2 eV, and no value from this spectrum is corrected for that. If p, d or f levels of Cm and Te form a band edge, spin–orbit coupling mixes them, which can brighten a weak or forbidden transition, though not one that parity forbids, and can shrink the spread between polarisations. r²SCAN+rVV10 misplaces the f levels of Cm, so the transitions from or to them are unreliable.", "Spin–orbit coupling, which is left out, may change the gap and this spectrum.", "The onsets share the error of HSE06's gap. We have no test on such magnets, and in our tests on four magnetic dioxides of actinides HSE06 missed the measured gap by 0.3 eV on average.", "Coordinates of k are in the reciprocal axes of the conventional cell.", "The remaining notes are on the crystal's structure and ground state.", "Nearly all the compounds of Cm from which the hull is built are copies of like elements' compounds, so a missing competing phase is likelier than usual.", "Without spin–orbit coupling, a narrow gap in r²SCAN+rVV10 of a compound of Sb, Te, Hg or Tl can be too wide as well as too narrow.", "With spin–orbit coupling a gap in r²SCAN+rVV10 is usually too narrow, so it needn't be nearer the real one than the gap without.", "r²SCAN+rVV10 can choose the wrong magnetic order, or give one to a crystal that really has none."], "caution": "Some of these results are doubtful; see the notes after them.", "structure": {"cell": {"a": 4.446, "b": 14.802, "c": 11.515}, "sites": [["Ba", "4c", 0, 0.2516, 0.25], ["Cu", "4c", 0, 0.5335, 0.25], ["Cm", "4a", 0, 0, 0], ["Te", "4c", 0, 0.9305, 0.25], ["Te", "8f", 0, 0.361, 0.5649]], "relaxed_in": "r²SCAN+rVV10", "starting_structure": "a guess, made by putting other elements into another crystal's structure, with its cell estimated from like compounds, by learned potentials and a fit to DFT's volumes"}, "values": {"refractive_index_at_long_wavelengths": 2.88, "electronic_permittivity": 8.31, "refractive_index_at_589_nm": 3.32, "refractive_index_at_589_nm_by_polarisation": {"along a": 3.35, "along b": 3.16, "along c": 3.44}, "birefringence_at_long_wavelengths": 0.125, "birefringence_at_589_nm": 0.279, "abbe_number": null, "onset_of_direct_absorption_at_1_per_μm_eV": 1.62, "onset_above_band_gap_eV": 0.46, "onset_of_direct_absorption_at_10_per_μm_eV": 2.58, "direct_absorption_at_589_nm_per_μm": 2.4, "efficiency_of_an_ideal_solar_cell_0.5_μm_thick_by_direct_absorption_percent": 19.2}, "ground_state": {"method": "r²SCAN+rVV10", "program": "dft", "energy_above_hull_meV_per_atom": 0, "magnetic_order": "antiferromagnetic"}, "notes_on_the_results": {"notes": ["Every transition is moved up by 0.35 eV, which makes the least direct gap 1.48 eV, as in HSE06. The band gap in HSE06 is 1.15 eV, and without phonons nothing is absorbed between the two.", "The transition across r²SCAN+rVV10's least direct gap, at the zone-boundary point k = (0, 1, 0), is weak: its Kane energy 2|p|²/m is 0.02 eV, as a mean over polarisations (0.00 along a, 0.03 along b and 0.01 along c). The first transition at that point whose mean Kane energy is 1 eV or more lies 1.29 eV higher.", "Some polarisation reaches 1 per μm at 1.55 eV, and at 2.20 eV all of them do, a spread of 0.65 eV. By axis, it is first reached at 1.55 eV along a, 1.83 eV along b and 2.20 eV along c.", "Up to 8 eV, the mean ε₂, smoothed by 0.1 eV, has a peak of 11 at 3.5 eV.", "Light of 589 nm lies above the direct gap, so the index there is the real part of a complex one, which we haven't tested and which can change fast with the wavelength. The mean index rises by 0.4564 from 656 to 486 nm, for an Abbe number of 5.1, which doesn't count, since the crystal absorbs at or near those wavelengths.", "Sunlight (AM1.5G) offers 42.2 mA/cm² above the band gap of 1.15 eV, of which a film 500 nm thick on a mirror, with no reflection at its front, absorbs 24.6 by direct transitions. With only the radiative loss of a perfect absorber with that gap, a film's efficiency would be 19.2%. With so indirect a gap a real film also absorbs with a phonon's help, as silicon does, and could be far more efficient."]}, "run_times": {"this_property": ["HSE06 single point with band energies (12 atoms, 24 k-points, bands at 3 k-points, spin-polarised): 4.3 min on 16 vCPUs (AMD EPYC).", "PBEsol+U single point (12 atoms, 10 k-points, spin-polarised): 12 s on 4 vCPUs (AMD EPYC).", "HSE06 single point (12 atoms, 24 k-points, spin-polarised): 3.6 min on 16 vCPUs (AMD EPYC).", "r²SCAN+rVV10 single point with independent-particle optics, 2 runs (12 atoms, 120 k-points, spin-polarised): 43 s (1 k-point for the optics, 54 empty bands) and 29 min (100 empty bands, k·p interpolation between the k-points) on 16 vCPUs (AMD EPYC).", "Together these used 10 vCPU-hours."]}}